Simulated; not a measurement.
{"formula": "Zr2CoAl3", "space_group": "P6_3/mmc", "property": "magnetic ground state among collinear orders", "method": {"name": "r²SCAN", "program": "dft", "known_error": "On metals of V to Ni other than oxides and halides in our tests, it told rightly whether a magnet has a net moment or is an antiferromagnet in 82 of 96, made strong magnets' net moments 14% too large on average, and gave moments to 13 of 22 that have no magnetic order. Its competing phases and elements may have used any of our builds. Put on one zero, their energies agreed within 0.13 meV per atom in nine of ten, but about one magnetic run in fifty ended in another state."}, "notes": ["The moments are spins alone, and a site's is that within a sphere whose radius is about 0.4 of its atom's shortest bond.", "Moments that are too large can reverse the polarisation's sign, as they do in iron.", "r²SCAN puts the magnetic metals Cr, Fe and Co too low in energy beside many of their compounds, so one that has been made can seem unstable, most of all where that element is among its competing phases.", "In our tests r²SCAN made most magnetic metals' net moments too large, a few by over half. A weak moment can be several times too large, and even a large one may not be real."], "caution": "Some of these results are doubtful; see the notes after them.", "values": {"magnetic_order": "ferromagnetic", "kind_of_order_is_decided_in_this_method": true, "net_moment_μB_per_formula_unit": 2.55, "magnetisation_T": 0.3, "site_moments_μB": {"Zr": 0.46, "Co": 1.24}, "spin_polarisation_at_fermi_level_percent": -7, "list_of_orders": [{"order": "parallel spins", "energy_meV_per_magnetic_atom": 0}, {"order": "spins opposed in all of the Co–Co pairs at 4.15 Å and none at 5.26 Å (0.1 μB on Zr)", "energy_meV_per_magnetic_atom": 35}, {"order": "spins opposed in all of the Co–Co pairs at 4.15 Å and 2/3 at 5.26 Å (no moment on Zr)", "energy_meV_per_magnetic_atom": 46}, {"order": "spins opposed in none of the Co–Co pairs at 4.15 Å and 2/3 at 5.26 Å (no moment on Zr)", "energy_meV_per_magnetic_atom": 83}]}, "structure": {"cell": {"a": 5.264, "c": 8.305}, "sites": [["Zr", "4f", "1/3", "2/3", 0.0623], ["Co", "2a", 0, 0, 0], ["Al", "6h", 0.834, 0.668, 0.25]], "relaxed_in": "r²SCAN", "starting_structure": "a calculated one from the Alexandria database"}, "ground_state": {"method": "r²SCAN", "program": "dft", "energy_above_hull_meV_per_atom": 3}, "notes_on_the_results": {"notes": ["By their coarse meshes of k-points, the list's energies can be several meV off.", "The polarisation is averaged over about 0.1 eV, and is negative since it favours the minority spin.", "Learned potentials relaxed some other structures of this formula and put them higher, and DFT didn't calculate them, so one may still be lower.", "This is the lowest state found from 11 collinear starts. The list's distances and energies, per Co, are from rougher runs with fewer k-points, on the structure relaxed from parallel spins. With the two compared states relaxed and with the full k-points, the best other state lies 37 meV per Co higher. The list leaves out the state without moments, which lies at +243."]}}